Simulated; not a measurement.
{"formula": "Ni4Nb2O9", "space_group": "Pbcn", "property": "relaxed structure and formation energy", "method": {"name": "r²SCAN+U (U = 2.4 eV on Ni)", "program": "dft", "known_error": "On oxides and halides with a U in our tests, it missed measured formation enthalpies by 0.03 eV per atom and volumes by 1% on average. Its competing phases and elements may have used any of our builds. Put on one zero, their energies agreed within 0.13 meV per atom in nine of ten, but about one magnetic run in fifty ended in another state."}, "notes": ["A learned potential took the relaxation's first steps, and DFT finished it. No distortion of lower symmetry was looked for, except any that an order of spins or orbitals brings, so the crystal may be unstable against one.", "The hull is built from a list of measured and predicted phases of these elements, in the same method. Most of those were relaxed by a learned potential and then loosely by DFT, which in a few left the potential's cell as it was.", "The energies of the metals with a U, and of O₂, F₂ and Cl₂, each have a shift that is fitted to measured formation enthalpies.", "A label such as Ni1 counts that element's sites, in the structure's order.", "The formation energy is relative to Ni's fitted energy, bcc Nb and O₂'s fitted energy.", "Our list of phases has no other structure of this formula, so none was compared.", "In our tests on oxides of divalent Mn or Ni, the gap in r²SCAN with a U was mostly too narrow, by up to 1.8 eV.", "r²SCAN+U can choose the wrong magnetic order, or give one to a crystal that really has none."], "values": {"formation_energy_eV_per_atom": -2.071, "energy_above_hull_meV_per_atom": 12, "band_gap_eV": 2.83, "gap_is_direct": false, "least_direct_gap_eV": 2.89, "density_g_per_cm3": 5.9, "volume_Å3_per_atom": 10.6, "magnetic_order": "ferrimagnetic", "kind_of_order_is_decided_in_this_method": true, "net_moment_μB_per_formula_unit": 0.0, "dimensions_of_bonding": 3, "is_polar": false, "nearest_neighbours_Å": {"Nb–O": 1.83, "Ni–O": 1.98}, "neighbours": {"Ni1 and Ni2": "6 O at 1.98 to 2.19 Å and 1 Ni at 2.65 Å [NiO₆ octahedron, uneven bonds, angles 82 to 103°]", "Nb": "6 O at 1.83 to 2.31 Å [NbO₆ octahedron, uneven bonds, angles 71 to 106°]", "O1": "2 Ni at 2.00 Å and 2 Nb at 2.12 Å", "O2": "1 Nb at 1.91 Å and 3 Ni (1 at 2.04, 1 at 2.10 and 1 at 2.19 Å)", "O3": "2 Nb at 1.97 and 2.31 Å and 2 Ni at 2.02 Å", "O4": "1 Nb at 2.04 Å and 4 Ni at 2.12 to 2.19 Å", "O5": "1 Nb at 1.83 Å and 2 Ni at 1.98 and 2.01 Å"}, "shortest_distances_of_other_pairs_Å": {"Nb–Nb": 3.06, "Ni–Nb": 3.11}, "lowest_mixture_of_other_formulas": [{"formula": "NiNb2O6", "space_group": "Pbcn", "share_of_atoms": 0.6, "formation_energy_eV_per_atom": -2.65, "structure_is_from": "the Materials Project"}, {"formula": "NiO", "space_group": "Fm-3m", "share_of_atoms": 0.4, "formation_energy_eV_per_atom": -1.234, "structure_is_from": "the Materials Project"}], "energy_above_that_mixture_meV_per_atom": 12}, "measured": ["Measured at an unlisted temperature: a = 8.769 Å, b = 5.054 Å and c = 14.304 Å (Wichmann and Müller-Buschbaum, Zeitschrift für anorganische und allgemeine Chemie, 1986; COD 2002359). The relaxed volume is 0.3% larger. In the measured cell, the relaxed fractional coordinates put every atom within 0.14 Å of its measured place.", "Measured: volume 10.57 Å³/atom (diffraction)."], "structure": {"cell": {"a": 8.734, "b": 5.078, "c": 14.343}, "sites": [["Ni", "8d", 0.1638, -0.004, 0.187], ["Ni", "8d", 0.1649, 0.0067, 0.502], ["Nb", "8d", 0.0303, 0.5041, 0.8551], ["O", "4c", 0, 0.785, 0.25], ["O", "8d", 0.0048, 0.1652, 0.0856], ["O", "8d", 0.1491, 0.348, 0.2512], ["O", "8d", 0.1654, 0.3338, 0.5967], ["O", "8d", 0.1698, 0.3288, 0.9274]], "relaxed_in": "r²SCAN+U (U = 2.4 eV on Ni)", "before_relaxation": {"source": "a measured one from the Crystallography Open Database", "space_group": "Pbcn", "cell": {"a": 8.769, "b": 5.054, "c": 14.304}, "sites": [["Ni", "8d", 0.1637, 0.0013, 0.1877], ["Ni", "8d", 0.1739, 0.0203, 0.5013], ["Nb", "8d", 0.0292, 0.4982, 0.8553], ["O", "4c", 0, 0.796, 0.25], ["O", "8d", 0.007, 0.169, 0.083], ["O", "8d", 0.152, 0.375, 0.251], ["O", "8d", 0.164, 0.329, 0.595], ["O", "8d", 0.167, 0.331, 0.926]]}}, "notes_on_the_results": {"notes": ["Through its 6 O, Ni1 shares a face with 1 Ni, edges with 2 Ni and 3 Nb, and corners with 4 Ni (Ni–O–Ni 115 to 134°) and 3 Nb. Through its 6 O, Ni2 shares a face with 1 Ni, edges with 3 Ni, and corners with 3 Ni (Ni–O–Ni 134°) and 6 Nb. Through its 6 O, Nb shares a face with 1 Nb, edges with 3 Ni, and corners with 9 Ni.", "The relaxed crystal is itself among the listed phases, one from the Materials Project, and the Materials Project or the COD lists a sample in its space group.", "Its opposed Ni moments are equal, as in an antiferromagnet, and it counts as ferrimagnetic only because no symmetry relates their sites.", "Occupations of the d shells' natural orbitals, out of 1 for each spin, with U = 2.4 eV on Ni: Ni1, majority 1.00 × 3, 0.99 × 2 and minority 1.00, 0.99 × 2, 0.16, 0.14; Ni2, majority 1.00 × 3, 0.99 × 2 and minority 1.00, 0.99 × 2, 0.15, 0.13.", "The band gap is indirect, from the zone-boundary point k = (0.5, 0.5, 0) to Γ. Both edges of the gap belong to the spin of the positive moments. The least direct gap within one spin lies at a point near k = (0, 0.4, 0). Here k is in the reciprocal axes of the conventional cell."]}, "run_times": {"relaxation_and_ground_state": ["The learned potential PET-OMat, first guess at the structure, which DFT may not use (60 atoms): 13 s on 4 vCPUs (AMD EPYC).", "r²SCAN+U single point, 90 runs (spin-polarised): from 13 s (60 atoms, 16 k-points, light settings) to 2.5 min (120 atoms, 12 k-points, light settings) on 16 vCPUs, summing to 44 min.", "r²SCAN+U single point (60 atoms, 16 k-points, light settings): 49 s on 4 vCPUs (AMD EPYC).", "r²SCAN+U relaxation, 3 runs (60 atoms, 16 k-points, spin-polarised): from 29 s (5 steps) to 1.7 min (6 steps) on 16 vCPUs, summing to 3.2 min.", "r²SCAN+U single point with band energies, 2 runs (60 atoms, 60 k-points, spin-polarised): 93 s (bands at 31 k-points) and 94 s (bands at 48 k-points) on 16 vCPUs (AMD EPYC).", "Together these used 14 vCPU-hours."]}}